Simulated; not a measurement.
{"material": "amorphous Al₀.₅Ti₀.₅O₁.₀₇N₀.₄₆ on Ge₇Sn", "family": "amorphous insulators on silicon, germanium and other cubic channels", "design": {"channel": "Ge7Sn", "host": "Al", "guest": "Ti", "share": 0.5, "nitrogen": 0.3}, "what": "one cell of amorphous Al₀.₅Ti₀.₅O₁.₀₇N₀.₄₆", "formula": "Al23Ti23N21O49", "method": "Quenched from the melt with the learned potential PET-MAD, which also gave the vibrations, and relaxed with its cell in r²SCAN (our DFT code). The gap with vibrations is from one snapshot, so its difference from the gap at rest is noisy. A gap is at Γ. It passes over one filled level for every 20 anions, and up to as many empty ones that are spread over fewer than ten atoms. The optical permittivity is from r²SCAN in VASP.", "check_against_measurements": {"summary": "This method failed its check, against internal photoemission from one group on 12 channels and photoemission from seven groups on silicon. Between channels, a change in the insulator's conduction edge over the channel's valence edge was 0.68 eV off (root mean square), where 0.5 was allowed and predicting no change gives 0.70. A change of insulator was 0.69 eV off for electrons, against 0.64, and 0.87 for holes, against 0.92. Without silica, both were about twice as far off as predicting no change. Against internal photoemission, the conduction edges of insulators other than silica lay 0.5 eV too low on silicon, on average, and 0.5 eV too high on germanium. Barriers for holes were 0.7 eV too high on average, and Al₂O₃'s and HfO₂'s on silicon 0.9 to 2.3 eV too high. Nine of the alloy channels weren't compared, SiGe among them. The channel's gap, which the barrier for electrons subtracts, is unchecked, as are the density, the permittivity and the bonds.", "properties": {}}, "caveats": ["By our own rule, a cell is partly crystallised if its cations' strongest Bragg peak is over half a perfect crystal's. Glassy ones have 0.15 to 0.4 of it, and some lie between.", "The hybrid's gaps of these glasses can miss those of real films by about 2 eV either way. Silica's is 9.9 eV against a measured 8.9 (Afanas'ev and Stesmans, 2000)."], "quench_ps": 14.4, "partly_crystallised": false, "density_g_cm3": 3.404, "optical_permittivity_zz": 4.873, "gap_ev": {"r2scan": 2.649, "hse06": 3.62, "dielectric_dependent_pbe0": 4.0, "dielectric_dependent_pbe0_with_vibrations": 3.966}, "cations": {"Al": {"anions_around": 4.304, "median_bond_angstrom": 1.83}, "Ti": {"anions_around": 5.261, "median_bond_angstrom": 1.947}}, "largest_force_left_ev_angstrom": 0.056, "structure_from_learned_potential": {"lattice_angstrom": [[11.099, 0.0, 0.0], [0.0, 11.099, 0.0], [0.0, 0.0, 11.099]], "sites_fractional": [["O", 0.9669, 0.5379, 0.426], ["N", 0.5978, 0.2486, 0.5174], ["O", 0.0652, 0.8603, 0.6909], ["O", 0.2387, 0.835, 0.4198], ["Al", 0.1607, 0.8151, 0.5633], ["O", 0.4281, 0.0588, 0.5602], ["N", 0.746, 0.9008, 0.8942], ["Al", 0.9682, 0.6805, 0.3542], ["Ti", 0.0227, 0.1829, 0.9473], ["Al", 0.9141, 0.5254, 0.8048], ["O", 0.1202, 0.8614, 0.1896], ["Al", 0.7412, 0.7285, 0.1512], ["Ti", 0.159, 0.2567, 0.2006], ["N", 0.4153, 0.5725, 0.6408], ["Al", 0.7892, 0.0033, 0.2337], ["O", 0.2861, 0.5349, 0.8559], ["Al", 0.0725, 0.6991, 0.7567], ["Ti", 0.8594, 0.1052, 0.6828], ["Al", 0.7444, 0.0636, 0.9376], ["Al", 0.7337, 0.6391, 0.6246], ["O", 0.9155, 0.6879, 0.7995], ["O", 0.1648, 0.7552, 0.8695], ["O", 0.834, 0.8675, 0.1526], ["O", 0.5455, 0.2208, 0.2856], ["Ti", 0.4709, 0.1677, 0.435], ["Ti", 0.0887, 0.9432, 0.8374], ["O", 0.6602, 0.3255, 0.0668], ["N", 0.2705, 0.1389, 0.1315], ["O", 0.1557, 0.6671, 0.6225], ["O", 0.4994, 0.9261, 0.7464], ["O", 0.1764, 0.0495, 0.424], ["Al", 0.2938, 0.6859, 0.9172], ["O", 0.2994, 0.607, 0.3073], ["Ti", 0.2102, 0.5756, 0.1649], ["Ti", 0.3618, 0.0219, 0.729], ["N", 0.8321, 0.6351, 0.2632], ["Ti", 0.4232, 0.4265, 0.8207], ["Ti", 0.3547, 0.1956, 0.978], ["N", 0.6345, 0.7186, 0.7326], ["O", 0.9848, 0.863, 0.953], ["O", 0.7905, 0.2745, 0.6768], ["N", 0.8546, 0.3378, 0.4425], ["O", 0.309, 0.866, 0.6293], ["N", 0.1982, 0.4606, 0.4938], ["O", 0.4258, 0.7307, 0.8471], ["Al", 0.8561, 0.7832, 0.9143], ["Ti", 0.305, 0.4552, 0.3636], ["O", 0.4919, 0.1298, 0.0663], ["O", 0.5523, 0.5203, 0.9028], ["O", 0.5394, 0.3609, 0.7103], ["N", 0.9692, 0.0286, 0.2601], ["Ti", 0.6725, 0.9206, 0.7507], ["Ti", 0.3861, 0.91, 0.4748], ["Ti", 0.9996, 0.9328, 0.1131], ["Ti", 0.2529, 0.5252, 0.641], ["O", 0.7693, 0.7427, 0.5087], ["Ti", 0.0375, 0.3875, 0.4744], ["N", 0.985, 0.089, 0.7896], ["O", 0.4141, 0.8816, 0.1381], ["N", 0.771, 0.1711, 0.2803], ["O", 0.6772, 0.4292, 0.313], ["Al", 0.5396, 0.4329, 0.0393], ["Al", 0.7859, 0.3987, 0.5798], ["O", 0.0712, 0.5182, 0.7763], ["Al", 0.1529, 0.4506, 0.9004], ["O", 0.434, 0.0169, 0.3417], ["O", 0.6657, 0.5086, 0.5502], ["N", 0.5955, 0.7059, 0.2833], ["N", 0.6088, 0.7278, 0.041], ["N", 0.4127, 0.3495, 0.9697], ["N", 0.1525, 0.2828, 0.8897], ["O", 0.0714, 0.2856, 0.6069], ["O", 0.8434, 0.5208, 0.6658], ["O", 0.5028, 0.5227, 0.1604], ["Al", 0.1746, 0.2566, 0.7301], ["Al", 0.6279, 0.1862, 0.151], ["Al", 0.6322, 0.229, 0.6847], ["Ti", 0.9181, 0.1678, 0.3659], ["N", 0.0983, 0.5327, 0.0298], ["O", 0.2288, 0.1301, 0.6517], ["Al", 0.5629, 0.5407, 0.3044], ["Ti", 0.4684, 0.7487, 0.6711], ["O", 0.406, 0.1503, 0.8241], ["Al", 0.6468, 0.794, 0.4119], ["O", 0.7044, 0.056, 0.0954], ["Al", 0.8191, 0.3387, 0.0319], ["O", 0.8447, 0.6718, 0.0277], ["O", 0.0609, 0.6359, 0.227], ["O", 0.9037, 0.0744, 0.5067], ["Al", 0.6843, 0.2769, 0.3757], ["Ti", 0.8374, 0.476, 0.3119], ["O", 0.4703, 0.4683, 0.4153], ["Al", 0.5178, 0.4538, 0.5703], ["O", 0.331, 0.2583, 0.4301], ["N", 0.689, 0.0994, 0.7761], ["Ti", 0.3992, 0.0358, 0.1765], ["O", 0.2907, 0.3678, 0.7079], ["O", 0.3246, 0.6642, 0.0707], ["O", 0.2448, 0.984, 0.8435], ["O", 0.7404, 0.9228, 0.3722], ["Ti", 0.1924, 0.1885, 0.495], ["O", 0.8468, 0.1938, 0.9687], ["O", 0.0785, 0.0448, 0.0088], ["O", 0.0329, 0.2623, 0.1013], ["Al", 0.5729, 0.6806, 0.8877], ["Ti", 0.9549, 0.5676, 0.1006], ["Al", 0.8542, 0.8993, 0.4938], ["N", 0.0789, 0.2626, 0.366], ["N", 0.0006, 0.8232, 0.44], ["O", 0.87, 0.4448, 0.9284], ["Ti", 0.0986, 0.9236, 0.3426], ["O", 0.8807, 0.42, 0.1604], ["N", 0.2329, 0.4086, 0.2119], ["N", 0.5124, 0.8088, 0.5106], ["O", 0.8056, 0.9377, 0.6437], ["Ti", 0.4834, 0.7227, 0.1443]]}, "structure_after_r2scan": {"lattice_angstrom": [[11.083, 0.175, -0.247], [0.175, 11.052, 0.108], [-0.247, 0.108, 11.159]], "sites_fractional": [["O", 0.9601, 0.5415, 0.4249], ["N", 0.6055, 0.2295, 0.5136], ["O", 0.0595, 0.86, 0.6869], ["O", 0.236, 0.8255, 0.4241], ["Al", 0.1566, 0.8145, 0.5643], ["O", 0.4189, 0.0599, 0.5606], ["N", 0.7484, 0.9017, 0.8945], ["Al", 0.9646, 0.6831, 0.3484], ["Ti", 0.0252, 0.1792, 0.9345], ["Al", 0.9149, 0.5232, 0.8148], ["O", 0.1238, 0.863, 0.1945], ["Al", 0.7549, 0.7374, 0.1345], ["Ti", 0.1486, 0.2608, 0.1952], ["N", 0.4135, 0.5769, 0.6429], ["Al", 0.7929, 0.0026, 0.2321], ["O", 0.2896, 0.5358, 0.8586], ["Al", 0.0679, 0.6932, 0.7519], ["Ti", 0.8584, 0.101, 0.6768], ["Al", 0.7432, 0.0642, 0.9371], ["Al", 0.7328, 0.639, 0.6299], ["O", 0.9139, 0.6882, 0.7968], ["O", 0.1621, 0.7516, 0.8639], ["O", 0.8446, 0.8715, 0.149], ["O", 0.5422, 0.2134, 0.283], ["Ti", 0.4723, 0.1607, 0.4364], ["Ti", 0.0941, 0.9324, 0.8368], ["O", 0.6737, 0.3234, 0.0706], ["N", 0.2683, 0.1501, 0.1353], ["O", 0.1503, 0.6653, 0.6222], ["O", 0.4999, 0.9254, 0.7494], ["O", 0.1816, 0.0431, 0.429], ["Al", 0.2972, 0.6864, 0.9155], ["O", 0.3031, 0.6005, 0.3043], ["Ti", 0.2097, 0.5833, 0.1648], ["Ti", 0.3583, 0.0197, 0.7321], ["N", 0.8208, 0.6455, 0.2632], ["Ti", 0.4321, 0.4335, 0.8182], ["Ti", 0.3507, 0.2055, 0.9762], ["N", 0.6359, 0.7161, 0.7389], ["O", 0.9904, 0.8641, 0.9549], ["O", 0.7927, 0.2704, 0.6749], ["N", 0.858, 0.338, 0.4448], ["O", 0.3055, 0.8668, 0.6308], ["N", 0.1964, 0.4647, 0.4883], ["O", 0.4269, 0.7316, 0.8493], ["Al", 0.8646, 0.7855, 0.9095], ["Ti", 0.2996, 0.446, 0.3638], ["O", 0.4893, 0.1346, 0.0685], ["O", 0.5614, 0.5214, 0.9044], ["O", 0.54, 0.3615, 0.7025], ["N", 0.9719, 0.0329, 0.2574], ["Ti", 0.6721, 0.9248, 0.7491], ["Ti", 0.3777, 0.9095, 0.4752], ["Ti", 0.0045, 0.9394, 0.1109], ["Ti", 0.2538, 0.5264, 0.6348], ["O", 0.7647, 0.7426, 0.5133], ["Ti", 0.0371, 0.3877, 0.4685], ["N", 0.9872, 0.0863, 0.7847], ["O", 0.4133, 0.8918, 0.1371], ["N", 0.7704, 0.172, 0.2793], ["O", 0.6702, 0.4289, 0.3163], ["Al", 0.5509, 0.433, 0.0402], ["Al", 0.792, 0.3991, 0.5814], ["O", 0.0695, 0.5171, 0.7792], ["Al", 0.1605, 0.451, 0.9021], ["O", 0.4334, 0.0123, 0.3459], ["O", 0.6653, 0.5103, 0.551], ["N", 0.564, 0.7032, 0.2975], ["N", 0.6098, 0.7312, 0.0493], ["N", 0.4237, 0.3514, 0.9631], ["N", 0.1618, 0.2808, 0.8912], ["O", 0.0803, 0.2916, 0.6036], ["O", 0.8425, 0.5163, 0.6744], ["O", 0.5004, 0.5192, 0.156], ["Al", 0.1847, 0.2609, 0.7307], ["Al", 0.6298, 0.1874, 0.1507], ["Al", 0.6339, 0.2295, 0.6791], ["Ti", 0.916, 0.171, 0.3695], ["N", 0.1005, 0.5336, 0.0275], ["O", 0.2278, 0.1296, 0.6561], ["Al", 0.5467, 0.5375, 0.3053], ["Ti", 0.4709, 0.7526, 0.675], ["O", 0.3958, 0.1458, 0.8312], ["Al", 0.6388, 0.7937, 0.4113], ["O", 0.7055, 0.0571, 0.0936], ["Al", 0.8436, 0.3248, 0.0461], ["O", 0.8507, 0.6731, 0.0214], ["O", 0.0559, 0.6345, 0.224], ["O", 0.9047, 0.0711, 0.5057], ["Al", 0.679, 0.2732, 0.3741], ["Ti", 0.8261, 0.4856, 0.3144], ["O", 0.4667, 0.4593, 0.4188], ["Al", 0.5168, 0.4655, 0.5719], ["O", 0.3295, 0.2574, 0.428], ["N", 0.6858, 0.0992, 0.7748], ["Ti", 0.4022, 0.0458, 0.18], ["O", 0.2953, 0.3718, 0.7095], ["O", 0.3198, 0.6725, 0.0714], ["O", 0.2475, 0.9715, 0.8435], ["O", 0.7369, 0.9183, 0.365], ["Ti", 0.1977, 0.1851, 0.4945], ["O", 0.8494, 0.1848, 0.9632], ["O", 0.0865, 0.0461, 0.0069], ["O", 0.0152, 0.2689, 0.0873], ["Al", 0.5772, 0.6836, 0.8949], ["Ti", 0.9585, 0.5589, 0.0975], ["Al", 0.8495, 0.8932, 0.494], ["N", 0.0789, 0.2602, 0.3632], ["N", 0.9976, 0.8229, 0.4378], ["O", 0.8781, 0.442, 0.9408], ["Ti", 0.0962, 0.9238, 0.3442], ["O", 0.881, 0.4236, 0.1739], ["N", 0.2249, 0.4079, 0.21], ["N", 0.5118, 0.8137, 0.5186], ["O", 0.7994, 0.9384, 0.6392], ["Ti", 0.48, 0.7292, 0.1474]]}, "run_times": ["r²SCAN and HSE06 on the channel's crystal in our DFT code (8 atoms): 55 s on 16 vCPUs (Intel Xeon).", "melt, quench and vibrations of the glass with PET-MAD, 6 runs (116 atoms): 3,328 to 3,561 s each on 4 vCPUs (AMD EPYC).", "r²SCAN relaxation of the glass in our DFT code, 6 runs (116 atoms): 139 to 421 s each on 16 vCPUs (AMD EPYC, Intel Xeon).", "levels of the glass in our DFT code, once with HSE06 and twice with dielectric-dependent PBE0, 6 runs (116 atoms): 267 to 682 s each on 16 vCPUs (AMD EPYC, Intel Xeon).", "melt and quench of the insulator on the channel with PET-MAD, 10 runs (253 atoms): 645 to 1,975 s each on 16 vCPUs (AMD EPYC, Intel Xeon).", "r²SCAN relaxation of the stack in our DFT code, 10 runs (253 atoms): 251 to 527 s each on 16 vCPUs (AMD EPYC, Intel Xeon)."]}